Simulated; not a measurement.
{"formula": "BaU2O7", "space_group": "I4_1/amd", "property": "phonon spectrum", "method": {"name": "harmonic phonons by finite displacements in r²SCAN", "program": "Our DFT code for the forces and phonopy 4.13 for the interpolation, with our own scripts for the force constants and sums", "known_error": "In our tests of r²SCAN, 11 of 136 crystals with a measured structure had an imaginary mode, and in 7 crystals whose lowest mode was at 20i to 73i cm⁻¹, VASP's lay within 9 cm⁻¹ of it."}, "notes": ["The force constants are from frozen waves at 4 distinct wavevectors, on a superlattice that is at least 14 Å across.", "The LO–TO splitting is from Born charges and ε∞ found by perturbation theory in our DFT code with r²SCAN.", "The optical frequencies at Γ are without the shift of the longitudinal modes.", "The zone's boundary is listed only where a wave doubles the cell.", "The dispersion's lines are in the reciprocal axes of the conventional cell, and run from Γ up to the wave that doubles the primitive cell. A point with * is interpolated, which is least sure for the lowest branches, and can make a real mode imaginary. At ζ = 0 the longitudinal modes have their shift for that direction.", "A negative frequency is an imaginary one.", "Wavevectors q are in the reciprocal axes of the conventional cell.", "The vibrations are calculated without spin–orbit coupling, which can shift them with such heavy atoms.", "The remaining notes are on the crystal's structure and ground state.", "Where empty 5f levels set the gap, that in r²SCAN can be far narrower than a hybrid functional's, and we haven't tested it against measurement.", "With spin–orbit coupling a gap in r²SCAN is usually too narrow, so it needn't be nearer the real one than the gap without."], "caution": "Some of these results are doubtful; see the notes after them.", "values": {"has_imaginary_modes": true, "most_imaginary_frequency_cm-1": -18, "most_imaginary_at": "q = (0, 0, 1)", "highest_frequency_cm-1": 812, "optical_frequencies_at_gamma_cm-1": [50, 50, 54, 59, 59, 70, 73, 73, 91, 102, 102, 112, 113, 118, 124, 124, 166, 183, 183, 189, 192, 219, 221, 221, 243, 280, 280, 291, 291, 295, 302, 306, 322, 322, 357, 357, 359, 364, 364, 387, 397, 397, 432, 439, 477, 484, 484, 504, 550, 700, 730, 730, 733, 733, 734, 740, 742], "highest_longitudinal_frequency_at_gamma_cm-1": 812, "frequencies_at_zone_boundary_cm-1": {"q = (0, 0, 1)": [-18, -18, 48, 48, 56, 56, 63, 63, 70, 70, 77, 77, 93, 93, 94, 94, 126, 126, 137, 137, 179, 179, 201, 201, 241, 241, 264, 264, 271, 271, 283, 283, 285, 285, 323, 323, 338, 338, 352, 352, 381, 381, 401, 401, 419, 419, 475, 475, 480, 480, 544, 544, 717, 717, 722, 722, 744, 744, 745, 745], "q = (1/2, 0, 1/2)": [28, 33, 46, 53, 59, 60, 64, 71, 73, 76, 80, 87, 88, 105, 108, 124, 134, 136, 139, 162, 166, 181, 184, 192, 203, 214, 248, 255, 265, 270, 285, 288, 297, 308, 324, 326, 328, 345, 353, 358, 371, 373, 398, 408, 409, 452, 459, 460, 496, 497, 520, 536, 718, 720, 734, 734, 739, 740, 741, 799], "q = (1/2, 1/2, 0)": [30, 30, 49, 49, 64, 64, 70, 70, 82, 82, 87, 87, 102, 102, 122, 122, 127, 127, 153, 153, 177, 177, 195, 195, 202, 202, 233, 233, 265, 265, 288, 288, 313, 313, 317, 317, 344, 344, 354, 354, 366, 366, 391, 391, 445, 445, 461, 461, 487, 487, 514, 514, 727, 727, 730, 730, 742, 742, 788, 788]}, "dispersion_cm-1": {"(ζ, 0, 0)": {"ζ = 0": [0, 0, 0, 50, 53, 54, 59, 59, 70, 73, 83, 91, 102, 106, 112, 113, 118, 124, 124, 166, 183, 183, 189, 192, 219, 221, 229, 243, 280, 288, 291, 295, 302, 303, 306, 322, 322, 357, 357, 359, 364, 364, 387, 397, 432, 439, 477, 484, 484, 504, 520, 550, 700, 729, 733, 733, 734, 740, 742, 812], "ζ = 1/2*": [32, 43, 45, 48, 49, 59, 62, 69, 71, 72, 83, 92, 95, 102, 106, 122, 122, 134, 142, 149, 177, 181, 182, 201, 211, 222, 241, 245, 269, 277, 283, 287, 295, 312, 317, 322, 335, 342, 353, 359, 372, 373, 399, 406, 411, 453, 460, 462, 489, 498, 522, 536, 717, 723, 731, 734, 739, 740, 741, 801], "ζ = 1": [-18, -18, 48, 48, 56, 56, 63, 63, 70, 70, 77, 77, 93, 93, 94, 94, 126, 126, 137, 137, 179, 179, 201, 201, 241, 241, 264, 264, 271, 271, 283, 283, 285, 285, 323, 323, 338, 338, 352, 352, 381, 381, 401, 401, 419, 419, 475, 475, 480, 480, 544, 544, 717, 717, 722, 722, 744, 744, 745, 745]}, "(ζ, ζ, 0)": {"ζ = 0": [0, 0, 0, 50, 53, 54, 59, 59, 70, 73, 83, 91, 102, 106, 112, 113, 118, 124, 124, 166, 183, 183, 189, 192, 219, 221, 229, 243, 280, 288, 291, 295, 302, 303, 306, 322, 322, 357, 357, 359, 364, 364, 387, 397, 432, 439, 477, 484, 484, 504, 520, 550, 700, 729, 733, 733, 734, 740, 742, 812], "ζ = 1/4*": [27, 29, 42, 47, 55, 61, 66, 68, 71, 83, 85, 89, 99, 102, 112, 113, 116, 135, 155, 157, 163, 175, 191, 203, 214, 215, 222, 245, 269, 283, 287, 290, 297, 306, 323, 324, 325, 353, 356, 361, 362, 364, 391, 404, 414, 441, 468, 478, 494, 503, 504, 535, 717, 728, 730, 730, 739, 744, 753, 807], "ζ = 1/2": [30, 30, 49, 49, 64, 64, 70, 70, 82, 82, 87, 87, 102, 102, 122, 122, 127, 127, 153, 153, 177, 177, 195, 195, 202, 202, 233, 233, 265, 265, 288, 288, 313, 313, 317, 317, 344, 344, 354, 354, 366, 366, 391, 391, 445, 445, 461, 461, 487, 487, 514, 514, 727, 727, 730, 730, 742, 742, 788, 788]}, "(0, 0, ζ)": {"ζ = 0": [0, 0, 0, 50, 50, 59, 59, 65, 70, 73, 73, 91, 102, 102, 112, 113, 118, 124, 124, 170, 183, 183, 189, 219, 221, 221, 243, 253, 280, 280, 291, 291, 302, 303, 306, 322, 322, 357, 357, 359, 364, 364, 387, 397, 397, 432, 477, 484, 484, 502, 530, 550, 700, 729, 729, 733, 733, 734, 740, 742], "ζ = 1/2*": [30, 30, 38, 38, 42, 56, 56, 69, 73, 73, 73, 90, 90, 91, 100, 112, 126, 126, 155, 155, 155, 173, 185, 217, 233, 233, 246, 264, 278, 278, 285, 285, 293, 296, 307, 330, 330, 348, 355, 355, 373, 373, 399, 399, 400, 428, 476, 480, 480, 494, 536, 548, 705, 724, 724, 729, 741, 741, 743, 744], "ζ = 1": [-18, -18, 48, 48, 56, 56, 63, 63, 70, 70, 77, 77, 93, 93, 94, 94, 126, 126, 137, 137, 179, 179, 201, 201, 241, 241, 264, 264, 271, 271, 283, 283, 285, 285, 323, 323, 338, 338, 352, 352, 381, 381, 401, 401, 419, 419, 475, 475, 480, 480, 544, 544, 717, 717, 722, 722, 744, 744, 745, 745]}}, "density_of_states": {"bin_width_cm-1": 50, "percent_of_modes": [6, 17, 9, 8, 7, 9, 9, 9, 4, 7, 4, 0, 0, 0, 11, 2, 0], "percent_imaginary": "<0.1"}, "mean_frequency_cm-1": null, "zero_point_energy_meV_per_atom": null, "vibrational_entropy_J_per_K_mol_atoms": null, "isochoric_heat_capacity_J_per_K_mol_atoms": null}, "structure": {"origin_choice": 2, "cell": {"a": 7.16, "c": 11.995}, "sites": [["Ba", "4a", 0, 0.75, 0.125], ["U", "8d", 0, 0, 0.5], ["O", "4b", 0, 0.25, 0.375], ["O", "8e", 0, 0.25, 0.1539], ["O", "16f", 0.2383, 0, 0]], "relaxed_in": "r²SCAN", "starting_structure": "a calculated one from the Materials Project"}, "ground_state": {"method": "r²SCAN", "program": "our DFT code", "energy_above_hull_meV_per_atom": 0, "magnetic_order": "none"}, "notes_on_the_results": {"notes": ["There are imaginary modes at 1 of the 4 wavevectors that were calculated. The lowest calculated mode is 18i cm⁻¹ at the zone-boundary point q = (0, 0, 1). It has 70% of its kinetic energy on U and 30% on O. O moves furthest. So the crystal would probably distort at 0 K, unless zero-point motion prevents it. Heat can make such a structure stable, which harmonic phonons can't show.", "The sums over the modes don't count as values, since they need every mode to be real. With every imaginary mode taken as a real one of the same size, the sums over the zone give a mean frequency of 307 cm⁻¹, a zero-point energy of 57.1 meV per atom, and at 298 K an entropy of 26.0 and a heat capacity of 20.1 J/(K·mol of atoms). The lowest gap in the spectrum runs from 550 to 700 cm⁻¹."]}, "run_times": {"this_property": ["Our DFT code, r²SCAN single point (20 atoms, 128 k-points): 24 s on 4 vCPUs (AMD EPYC).", "Our DFT code, r²SCAN single point, 46 runs: from 18 s (20 atoms, 128 k-points) to 52 s (40 atoms, 64 k-points) on 16 vCPUs (AMD EPYC), summing to 28 min.", "Our DFT code, r²SCAN DFPT permittivity and Born charges with their ground state (20 atoms, 75 k-points, 144-point k-mesh for the field's response in a reduced basis): 4.8 min on 16 vCPUs (AMD EPYC).", "phonopy, phonon spectrum and thermal properties from given force constants (20 atoms): 5 s on 4 vCPUs (AMD EPYC).", "phonopy, phonon density of states from given force constants (20 atoms): 3 s on 4 vCPUs (AMD EPYC).", "phonopy, phonon dispersion from given force constants (20 atoms): 3 s on 4 vCPUs (AMD EPYC).", "Together these used 8.8 vCPU-hours."]}}